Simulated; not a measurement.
{"conductor": "Ir (fcc)", "boundary": "Σ5 (210)[001] symmetric tilt boundary", "disorientation_deg": 36.9, "guest": "P", "series": ["The resistance that guests add to the Σ5 (210)[001] symmetric tilt boundary of Ir (fcc)", "The resistance that P adds to conductors' grain boundaries"], "method": "Landauer transmission at zero bias between two semi-infinite perfect crystals, from plane-wave PAW DFT in our DFT code, in r²SCAN, PBEsol, LAK (the meta-GGA of Lebeda, Aschebrock and Kümmel) and PBEsol+SOC (with spin–orbit coupling), all on one structure. The junction's potential comes from a slab of 55 atoms, with about 15 Å or more of each crystal, k-points that span 38 Å or more, a Gaussian smearing of 0.1 eV and no search for lower electronic states. Each crystal's potential comes from a bulk run of its own. The plane waves fade out smoothly around 570 eV in r²SCAN, 330 eV in PBEsol, 570 eV in LAK and 330 eV in PBEsol+SOC. The conductance per area, G, is averaged over the electrons' energies at 300 K, with the atoms at rest, and is summed over 839 inequivalent k-points in r²SCAN, which the program refined. With G₁ and G₂ the perfect crystals' ballistic conductances, the specific resistance is 1/G − (1/G₁ + 1/G₂)/2, a formula that takes the arriving electrons' directions to be randomised. 1 fΩ m² is 10⁻¹⁵ Ω m². Those sizes and methods are of the cell with 6.05 guests per nm². The clean boundary has the same cutoffs, in its own repeat.", "structure_found_by": "The clean boundary is flat, ordered and at 0 K. 5,099 trials on interatomic potentials, ranked by the learned potential PET-MAD, proposed its forms. r²SCAN relaxed the best in a periodic bicrystal, whose boundaries are about 13 Å apart, and this is the lowest that ended soundly, or the simplest that ties with it. It was then set between two perfect crystals at r²SCAN's lattice, which were held at the offset of that bicrystal's grains, and r²SCAN relaxed the 18 Å between them again, in a slab with about 7 Å or more of each. At 1.21 guests per nm², a learned potential proposed the guest's sites, r²SCAN relaxed 10 of them, and the lowest sound one was taken. Each denser cell starts from that site in a smaller repeat, with no new search, so it needn't be the lowest form at its coverage, and whether it would form wasn't calculated. Every cell was relaxed as a bicrystal with guests at one of its two boundaries, whose grains could part and slide, and then between perfect crystals as the clean one was. The guests are an ordered array, and not a random one. The dilute guest had no moment over 0.1 μB, so no cell has spin.", "tests": "On 15 ordered grain boundaries in 11 conductors, 25 Å of each crystal in the slab changed the resistance by at most 0.5%. Relaxing a region about 10 Å thicker around each of those boundaries changed its resistance by at most 2%. As a second code, SIESTA with TBtrans repeated 200 of our smaller ordered boundaries in PBEsol, on the same structures and by the same formula. Of those, 95 had a guest, and 183 were drawn at random. It gave no result on 2 more. Our DFT code's whole resistance differed from SIESTA's by a median 1.3%, and by at most 20%. In seven null tests, in which the guest was the host's own atom in a shaken supercell, the resistance came within 1.5% of the clean boundary's, and our margin for a real change is twice that. Without the refined run, what the guests add in the main method moved by a median 0.2% of the clean boundary's resistance, and by at most 3%, in 51 cells of 19 cases. A null test at copper's coherent twin was then 3.6% off, so without that run the margin is 7% at a boundary that reflects under a tenth.", "lab_check": "We found no usable measurement of what a known amount of an impurity adds to a boundary's resistance. On elemental metals' clean boundaries this method missed its lab check, as in earlier studies, since real polycrystals resisted up to several times as much.", "the_dilute_site": {"about": "In r²SCAN, PBEsol and RPBE, on r²SCAN's structures, scaled to each method's lattice, at a fixed length and at 0 K. A negative energy favours the boundary over the guest's lowest site in the bulk. In 20 tests, twice the area moved such an energy by about 0.04 eV on average (3 to 6% of the mean size), and by 0.2 eV at most. The lab check above isn't of these energies.", "sort": "in place of Ir", "distance_from_the_boundary's_plane_A": 1.3, "segregation_energy_eV": {"r²SCAN": -2.19, "PBEsol": -2.13, "RPBE": -1.97}}, "by_coverage": [{"guests_per_nm2": 1.21, "guests'_spacing_along_their_rows_and_between_those_A": [8.6, 9.6], "doubts": ["Some of these results are doubtful; see the notes after them."], "results": {"r²SCAN": {"specific_resistance_fOhm_m2": 0.563, "conductance_per_fOhm_m2": 0.9518, "perfect_crystal's_ballistic_conductance_per_fOhm_m2": 2.05, "percent_of_channels_reflected": 53.6, "program's_estimate_of_the_k_sum's_error_in_the_conductance_percent": 0.8}, "PBEsol": {"specific_resistance_fOhm_m2": 0.55, "conductance_per_fOhm_m2": 0.9675, "perfect_crystal's_ballistic_conductance_per_fOhm_m2": 2.07, "percent_of_channels_reflected": 53.2, "program's_estimate_of_the_k_sum's_error_in_the_conductance_percent": 0.8}, "LAK": {"specific_resistance_fOhm_m2": 0.598, "conductance_per_fOhm_m2": 0.915, "perfect_crystal's_ballistic_conductance_per_fOhm_m2": 2.02, "percent_of_channels_reflected": 54.7, "program's_estimate_of_the_k_sum's_error_in_the_conductance_percent": 0.9}, "PBEsol+SOC": {"specific_resistance_fOhm_m2": 0.593, "conductance_per_fOhm_m2": 0.9055, "perfect_crystal's_ballistic_conductance_per_fOhm_m2": 1.95, "percent_of_channels_reflected": 53.7, "program's_estimate_of_the_k_sum's_error_in_the_conductance_percent": 0.9}}, "clean_boundary's_specific_resistance_fOhm_m2": {"r²SCAN": 0.456, "PBEsol": 0.448, "LAK": 0.485, "PBEsol+SOC": 0.496}, "added_resistance_fOhm_m2": {"r²SCAN": 0.108, "PBEsol": 0.102, "LAK": 0.113, "PBEsol+SOC": 0.096}, "added_as_percent_of_the_clean": {"r²SCAN": 24, "PBEsol": 23, "LAK": 23, "PBEsol+SOC": 19}, "agreement": "All 4 methods with a value have it raise the resistance, by 19% to 24%.", "in_r²SCAN": {"guest's_neighbours_within_1.25_times_its_shortest_bonds_A": {"Ir": [2.3, 2.4, 2.43, 2.43, 2.47, 2.6, 2.6]}, "widening_over_the_clean_boundary_A": -0.06, "grains'_slide_from_the_start_A": 0.1, "largest_change_in_a_distance_under_3.5_A_from_the_start_A": 0.07, "guest's_Bader_charge_e": 0.21}, "notes_on_the_results": {"doubts": ["In r²SCAN and PBEsol and LAK and PBEsol+SOC this cell or the clean one lacks the second, refined self-consistent run, so their difference is less sure.", "In the transmission's longer slab r²SCAN leaves a force of 0.10 eV/Å on a relaxed atom."]}}, {"guests_per_nm2": 3.03, "guests'_spacing_along_their_rows_and_between_those_A": [4.7, 7.0], "doubts": ["Some of these results are doubtful; see the notes after them."], "results": {"r²SCAN": {"specific_resistance_fOhm_m2": 0.713, "conductance_per_fOhm_m2": 0.8324, "perfect_crystal's_ballistic_conductance_per_fOhm_m2": 2.05, "percent_of_channels_reflected": 59.3, "program's_estimate_of_the_k_sum's_error_in_the_conductance_percent": 0.8}, "PBEsol": {"specific_resistance_fOhm_m2": 0.693, "conductance_per_fOhm_m2": 0.8487, "perfect_crystal's_ballistic_conductance_per_fOhm_m2": 2.06, "percent_of_channels_reflected": 58.8, "program's_estimate_of_the_k_sum's_error_in_the_conductance_percent": 0.9}, "LAK": {"specific_resistance_fOhm_m2": 0.756, "conductance_per_fOhm_m2": 0.7992, "perfect_crystal's_ballistic_conductance_per_fOhm_m2": 2.02, "percent_of_channels_reflected": 60.4, "program's_estimate_of_the_k_sum's_error_in_the_conductance_percent": 0.9}, "PBEsol+SOC": {"specific_resistance_fOhm_m2": 0.718, "conductance_per_fOhm_m2": 0.814, "perfect_crystal's_ballistic_conductance_per_fOhm_m2": 1.96, "percent_of_channels_reflected": 58.4, "program's_estimate_of_the_k_sum's_error_in_the_conductance_percent": 0.8}}, "clean_boundary's_specific_resistance_fOhm_m2": {"r²SCAN": 0.456, "PBEsol": 0.448, "LAK": 0.485, "PBEsol+SOC": 0.496}, "added_resistance_fOhm_m2": {"r²SCAN": 0.257, "PBEsol": 0.245, "LAK": 0.271, "PBEsol+SOC": 0.221}, "added_as_percent_of_the_clean": {"r²SCAN": 56, "PBEsol": 55, "LAK": 56, "PBEsol+SOC": 45}, "agreement": "All 4 methods with a value have it raise the resistance, by 45% to 56%.", "in_r²SCAN": {"guest's_neighbours_within_1.25_times_its_shortest_bonds_A": {"Ir": [2.28, 2.39, 2.42, 2.46, 2.46, 2.54, 2.64]}, "widening_over_the_clean_boundary_A": -0.16, "grains'_slide_from_the_start_A": 0.17, "largest_change_in_a_distance_under_3.5_A_from_the_start_A": 0.19, "guest's_Bader_charge_e": 0.21}, "notes_on_the_results": {"doubts": ["In r²SCAN and PBEsol and LAK and PBEsol+SOC this cell or the clean one lacks the second, refined self-consistent run, so their difference is less sure.", "In the transmission's longer slab r²SCAN leaves a force of 0.10 eV/Å on a relaxed atom."]}}, {"guests_per_nm2": 6.05, "guests'_spacing_along_their_rows_and_between_those_A": [3.8, 4.3], "doubts": ["Some of these results are doubtful; see the notes after them."], "results": {"r²SCAN": {"specific_resistance_fOhm_m2": 0.843, "conductance_per_fOhm_m2": 0.7517, "perfect_crystal's_ballistic_conductance_per_fOhm_m2": 2.05, "percent_of_channels_reflected": 63.4, "program's_estimate_of_the_k_sum's_error_in_the_conductance_percent": 0.8}, "PBEsol": {"specific_resistance_fOhm_m2": 0.815, "conductance_per_fOhm_m2": 0.7701, "perfect_crystal's_ballistic_conductance_per_fOhm_m2": 2.07, "percent_of_channels_reflected": 62.7, "program's_estimate_of_the_k_sum's_error_in_the_conductance_percent": 0.8}, "LAK": {"specific_resistance_fOhm_m2": 0.895, "conductance_per_fOhm_m2": 0.7193, "perfect_crystal's_ballistic_conductance_per_fOhm_m2": 2.02, "percent_of_channels_reflected": 64.4, "program's_estimate_of_the_k_sum's_error_in_the_conductance_percent": 0.8}, "PBEsol+SOC": {"specific_resistance_fOhm_m2": 0.842, "conductance_per_fOhm_m2": 0.739, "perfect_crystal's_ballistic_conductance_per_fOhm_m2": 1.96, "percent_of_channels_reflected": 62.2, "program's_estimate_of_the_k_sum's_error_in_the_conductance_percent": 1.0}}, "clean_boundary's_specific_resistance_fOhm_m2": {"r²SCAN": 0.456, "PBEsol": 0.448, "LAK": 0.485, "PBEsol+SOC": 0.496}, "added_resistance_fOhm_m2": {"r²SCAN": 0.387, "PBEsol": 0.367, "LAK": 0.411, "PBEsol+SOC": 0.346}, "added_as_percent_of_the_clean": {"r²SCAN": 85, "PBEsol": 82, "LAK": 85, "PBEsol+SOC": 70}, "agreement": "All 4 methods with a value have it raise the resistance, by 70% to 85%.", "in_r²SCAN": {"guest's_neighbours_within_1.25_times_its_shortest_bonds_A": {"Ir": [2.3, 2.35, 2.39, 2.39, 2.39, 2.62, 2.62, 2.64]}, "widening_over_the_clean_boundary_A": -0.32, "grains'_slide_from_the_start_A": 0.55, "largest_change_in_a_distance_under_3.5_A_from_the_start_A": 0.44, "guest's_Bader_charge_e": 0.24}, "notes_on_the_results": {"doubts": ["From its start at the searched site the grains slid by 0.6 Å, and neighbours' distances changed by up to 0.4 Å. So the boundary has changed its form, and the added resistance includes that.", "In r²SCAN and PBEsol and LAK and PBEsol+SOC this cell or the clean one lacks the second, refined self-consistent run, so their difference is less sure.", "In the transmission's longer slab r²SCAN leaves a force of 0.11 eV/Å on a relaxed atom."]}}], "the_boundary": {"about": "In r²SCAN, for the clean boundary in the periodic bicrystal. A bond joins atoms within 3.28 Å. An atom is disturbed if its neighbours lie, as a root mean square, over a tenth of the shortest bond from their places in either grain.", "lattice_constants_A": [3.845, 3.845, 3.845], "energy_J_m2": 1.634, "excess_volume_A3_per_A2": 0.4, "repeat's_area_A2": 16.5, "the_boundary's_plane_is": "a mirror", "disturbed_atoms_per_nm2": 30.3, "net_bonds_missing_per_nm2": 18.2, "shortest_distances_A": {"bicrystal": {"Ir–Ir": 2.41}, "bulk": {"Ir–Ir": 2.72}}}, "structure_at_6.05_guests_per_nm2": {"guest's_place_among_the_atoms_between_counted_from_0": 9, "repeat_in_the_plane_A": [[3.845, 0.0, 0.0], [1.9225, 4.2988, 0.0]], "lower_crystal": {"fills_the_heights_below_A": 4.048, "vectors_A": [[-3.845, 0.0, 0.0], [-1.9225, -4.2988, 0.0], [-1.9225, -1.7195, 0.8598]], "atoms_A": [["Ir", 3.839, 1.393, 7.057]]}, "atoms_between_A": [["Ir", 3.839, 2.266, 4.471], ["Ir", 1.916, 0.54, 5.355], ["Ir", 1.916, 3.115, 6.19], ["Ir", 3.839, 1.413, 7.046], ["Ir", 3.839, 3.967, 7.918], ["Ir", 1.916, 2.238, 8.749], ["Ir", 3.839, 0.519, 9.618], ["Ir", 3.839, 3.127, 10.712], ["Ir", 1.916, 1.419, 11.309], ["P", 1.916, 4.013, 11.828], ["Ir", 3.839, 1.695, 13.172], ["Ir", 1.916, 3.356, 14.035], ["Ir", 1.916, 0.833, 14.869], ["Ir", 3.839, 2.547, 15.74], ["Ir", 1.916, 4.266, 16.59], ["Ir", 1.916, 1.686, 17.439], ["Ir", 3.839, 3.406, 18.316], ["Ir", 3.839, 0.821, 19.17], ["Ir", 1.916, 2.537, 20.015], ["Ir", 3.839, 4.26, 20.887], ["Ir", 3.839, 1.686, 21.746]], "upper_crystal": {"fills_the_heights_above_A": 22.172, "vectors_A": [[3.845, 0.0, 0.0], [1.9225, 4.2988, 0.0], [1.9225, 1.7195, 0.8598]], "atoms_A": [["Ir", 1.916, 2.539, 20.022]]}}, "run_times": ["r²SCAN relaxation between two leads, in our DFT code, 2 runs (37 atoms): 56 to 100 s each on 16 vCPUs (AMD EPYC).", "r²SCAN relaxation of a bicrystal and its third vector, in our DFT code (150 atoms): 346 s on 32 vCPUs (AMD EPYC).", "r²SCAN relaxation of a bicrystal and its third vector, in our DFT code (150 atoms): 14 s on one H100.", "r²SCAN relaxation between two leads, in our DFT code, 2 runs (74 to 185 atoms): 119 to 1,810 s each on 32 vCPUs (AMD EPYC, Intel Xeon).", "r²SCAN transmission in our DFT code, in which at least one calculation stopped for want of memory (275 atoms): 552 s on 32 vCPUs (AMD EPYC).", "r²SCAN transmission in our DFT code, 2 runs (110 to 275 atoms): 2,513 to 5,759 s each on 32 vCPUs (Intel Xeon).", "PBEsol transmission in our DFT code (275 atoms): 223 s on one H100.", "LAK transmission in our DFT code (275 atoms): 377 s on one H100.", "PBEsol+SOC transmission in our DFT code, 2 runs (110 to 275 atoms): 387 to 1,403 s each on one H100.", "r²SCAN transmission in our DFT code, 2 runs (55 atoms): 413 to 867 s each on 16 vCPUs (AMD EPYC).", "PBEsol transmission in our DFT code, 2 runs (55 atoms): 378 to 478 s each on 16 vCPUs (AMD EPYC).", "LAK transmission in our DFT code, 2 runs (55 atoms): 448 to 1,320 s each on 16 vCPUs (AMD EPYC, Intel Xeon).", "PBEsol+SOC transmission in our DFT code, 2 runs (55 atoms): 3,453 to 3,460 s each on 32 vCPUs (Intel Xeon).", "r²SCAN relaxation of a bicrystal and its third vector, in our DFT code, 4 runs (30 to 60 atoms): 53 to 245 s each on 16 vCPUs (AMD EPYC).", "PBEsol transmission in our DFT code (110 atoms): 2,121 s on 32 vCPUs (Intel Xeon).", "LAK transmission in our DFT code (110 atoms): 4,421 s on 32 vCPUs (Intel Xeon)."]}